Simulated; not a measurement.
{"formula": "AgAlO2", "space_group": "Pna2_1", "property": "point defect", "of": {"defect": "Si on Al's site"}, "method": {"name": "HSE06 supercell at one k-point, with the atoms held where r²SCAN left them after a search in PBEsol, and corrected for its size", "program": "VASP 6.6.1, with our DFT code for the band gap and the permittivities, and pydefect 0.10.1 for the correction", "known_error": "Twenty donors' levels were 0.13 eV from measured ones on average, but the eight deeper than 0.1 eV were 0.3 off and the worst 1.2."}, "notes": ["Charges from +1 to −1 were calculated, in a supercell of 64 atoms whose images lie 10.3 Å apart. There, at one mean-value k-point, away from Γ, VASP relaxed eight defect structures with PBEsol, and then, with r²SCAN, the best at each charge that the defect held. A relaxation stops, often at its first step in the second functional, once it is predicted to gain under 4 meV more in the first or 8 meV in the second, and that gain is counted. One that runs out of steps may have up to 50 meV left. The size correction (after Kumagai and Oba) uses a static permittivity of 7.6 to 9.8 by axis.", "Only the nearest neighbours are listed, so longer bonds may be left out.", "A shallow level's depth isn't the hybrid's own, since the model takes its mass and permittivity from the study in r²SCAN.", "The remaining notes are on the crystal's structure and ground state.", "A real form can lie above another if it is made at high pressure or temperature. DFT can also misrank two forms, as r²SCAN puts rutile above anatase, and hcp Co above bcc.", "r²SCAN puts Cu's and Ag's filled d levels too high, so such a compound's gap is typically 0.8 to 1.5 eV too narrow, and can close."], "caution": "Some of these results are doubtful; see the notes after them.", "values": {"host_band_gap_eV": 2.39, "stable_charges": [1, 0], "transition_levels": [{"charges": "+1/0", "above_valence_band_eV": 2.32, "below_conduction_band_eV": 0.07, "kind": "shallow donor"}]}, "structure": {"cell": {"a": 5.395, "b": 6.97, "c": 5.417}, "sites": [["Ag", "4a", 0.053, 0.135, 0], ["Al", "4a", 0.0643, 0.6245, -0.0002], ["O", "4a", 0.0313, 0.5682, 0.3145], ["O", "4a", 0.1217, 0.1735, 0.4355]], "relaxed_in": "r²SCAN", "starting_structure": "a measured one from the Crystallography Open Database"}, "ground_state": {"method": "r²SCAN", "program": "our DFT code", "energy_above_hull_meV_per_atom": 83, "magnetic_order": "none"}, "notes_on_the_results": {"notes": ["VASP then ran HSE06 on two of the defect's structures and on the perfect cell, with the atoms held. Those are the states that were stable in r²SCAN or might become so, and the hybrid hasn't tested any other charge. The valence-band top is the perfect cell's highest level, moved by r²SCAN's step from its k-point to the true top, and the gap of 2.4 eV is HSE06's by our DFT code.", "As the Fermi level rises through the gap, the defect's charge goes from +1 to 0. (+1/0) is shallow: no deeper state of its electron was found, and a hydrogen-like model with a calculated band mass of 0.39 free-electron masses binds it by roughly 0.069 eV. No negative state was found to be stable in the gap.", "Counting from the valence-band top, the study from r²SCAN's energies, in the same gap, has (+1/0) shallow, about 0.069 eV from the conduction-band bottom by a hydrogen-like model.", "At a charge of +1, it has 4 O at 1.64 Å, where Al had 4 O at 1.76 Å.", "In HSE06 some of the charge is in a band at a charge of 0, so that state is left out.", "At a charge of −1 the extra electrons spread widely from each of the search's usual starting structures that settled in PBEsol, whose conduction band lies too low. So four distorted starting structures were relaxed again at a k-point where that band lies 1.06 eV higher. None gave a settled structure with those electrons localised in the gap. A DX centre isn't ruled out.", "These further numbers aren't settled. A state at a charge of 0 isn't counted, since some of the charge is in a band. If it is counted, then by HSE06's own states, at +1 and 0, (+1/0) lies 0.11 eV inside the conduction band. The energy of so spread an electron depends on the cell. At its one k-point, the perfect crystal's lowest empty level lies 0.56 eV above the conduction-band bottom, and the electron gains up to 0.16 eV by exchange with itself.", "The remaining notes are on the crystal's structure and ground state.", "The crystal lies 83 meV per atom above another structure of this formula, a measured one (COD 1509232) in space group P6_3/mmc."]}, "run_times": {"this_property": ["Our DFT code, r²SCAN single point (16 atoms, 54 k-points): 9 s on 4 vCPUs (AMD EPYC).", "Our DFT code, HSE06 single point (16 atoms, 90 k-points): 58 s on 16 vCPUs (AMD EPYC).", "Our DFT code, r²SCAN single point with band energies (16 atoms, 108 k-points, bands at 4 k-points): 19 s on 4 vCPUs (AMD EPYC).", "Our DFT code, r²SCAN DFPT Γ-point phonons, permittivity and Born charges with their ground state (16 atoms, 96 k-points, further k-points of its own for the field's response): 84 s on 16 vCPUs (AMD EPYC).", "pydefect, finite-size charge corrections, 8 runs: 2 to 3 s each on 4 vCPUs (AMD EPYC), summing to 20 s.", "Its runs, timed or not, include those on the perfect crystal, and the semilocal search for the defect's structures."]}}